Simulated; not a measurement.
{"formula": "V2O5", "space_group": "C2/c", "property": "surface energy and band edges", "of": {"face": "(1 0 0)", "termination": "O, with V at 0.72 Å beneath it as cut"}, "method": {"name": "r²SCAN on a slab, with HSE06 for the band edges that are marked so", "program": "dft", "known_error": "In our tests on ten faces, ionisation energies were on average 0.4 eV off in HSE06 and 0.8 in r²SCAN, and up to 1.1 and 1.7 too low (MgO), and seven faces' affinities 0.3 and 0.4 eV off on average, and up to 0.9 and 1.2; the surface energy is untested."}, "notes": ["The cut breaks 16.1 V–O (2.01 Å) bonds per nm², for the two new faces together.", "The slab is bare and stoichiometric. A learned potential (PET-OMat) chose its cut and starting positions, from which r²SCAN relaxed it, with its middle held. A reconstruction may have been missed.", "The remaining notes are on the crystal's structure and ground state.", "A real form can lie above another if it is made at high pressure or temperature. DFT can also misrank two forms, as r²SCAN puts rutile above anatase, and hcp Co above bcc.", "The gap in r²SCAN is typically 20 to 30% too narrow, by our tests."], "caution": "Some of these results are doubtful; see the notes after them.", "values": {"surface_energy_J_per_m2": 0.35, "ionisation_energy_eV": 9.0, "electron_affinity_eV": 7.36, "ionisation_energy_hse06_eV": 9.72, "electron_affinity_hse06_eV": 7.08, "gap_at_face_eV": 1.64, "tensile_surface_stress_averaged_over_directions_N_per_m": -3.0, "outer_atoms_move_out_from_slab_middle_A": {"O": 0.38}}, "measured": ["Measured on V2O5 (Pmmn): electron affinity 6.46 eV."], "structure": {"cell": {"a": 11.847, "b": 4.647, "c": 5.344, "beta": 103.82}, "sites": [["V", "8f", 0.1413, 0.239, 0.2401], ["O", "4e", 0, 0.1146, 0.25], ["O", "8f", 0.1094, 0.4378, 0.9822], ["O", "8f", 0.2039, 0.0679, 0.6327]], "relaxed_in": "r²SCAN", "starting_structure": "a calculated one from the Materials Project", "slab": {"atoms": 84, "thickness_A": 17.3, "surface_cell": {"a": 5.34, "b": 9.29, "gamma": 90.0}}}, "ground_state": {"method": "r²SCAN", "program": "dft", "energy_above_hull_meV_per_atom": 49, "magnetic_order": "none"}, "notes_on_the_results": {"notes": ["Relaxing forms new V–O bonds of 1.57 Å in place of severed ones.", "It moves O atoms by up to 1.7 Å, so the values are of a face that has rearranged, and may no longer end as it was cut.", "The remaining notes are on the crystal's structure and ground state.", "The crystal lies 49 meV per atom above another structure of this formula, one from our own calculations in space group P4/n."]}, "run_times": {"this_property": ["The learned potential PET-OMat, first guess at the structure, which DFT may not use (14 atoms): 12 s on 4 vCPUs (AMD EPYC).", "The learned potential PET-OMat, screening and relaxations of candidate slabs, 3 runs (at most 128 atoms): from 61 s (1 face) to 11 min (16 faces) on 16 vCPUs, summing to 15 min.", "r²SCAN relaxation in a fixed cell, 6 runs (cell with vacuum): from 12 s (28 atoms, 12 k-points, 7 steps) to 1.8 min (168 atoms, 4 k-points, 6 steps) on 16 vCPUs (AMD EPYC), summing to 4.8 min.", "r²SCAN single point, 10 runs: from 7 s (28 atoms, 60 k-points) to 79 s (168 atoms, 9 k-points, cell with vacuum) on 16 vCPUs (AMD EPYC), summing to 4.6 min.", "r²SCAN single point, 2 runs: 8 s (14 atoms, 100 k-points) and 9 s (28 atoms, 6 k-points, cell with vacuum) on 4 vCPUs (AMD EPYC).", "r²SCAN single point with band energies, 3 runs (cell with vacuum): from 25 s (42 atoms, 20 k-points, bands at 29 k-points) to 2.2 min (168 atoms, 9 k-points, bands at 14 k-points) on 16 vCPUs (AMD EPYC), summing to 4.2 min.", "r²SCAN single point with band energies, 2 runs (14 atoms, bands at 1 k-point): 5 s (64 k-points) and 6 s (60 k-points) on 4 vCPUs (AMD EPYC).", "HSE06 single point with band energies (14 atoms, 64 k-points, bands at 4 k-points): 21 s on 16 vCPUs (AMD EPYC).", "HSE06 single point (112 atoms, 4 k-points, cell with vacuum): 3.0 h on 32 vCPUs (AMD EPYC).", "HSE06 single point, 2 runs (6 k-points, cell with vacuum): 1.9 min (28 atoms) and 19 min (56 atoms) on 16 vCPUs (AMD EPYC).", "Together these used 110 vCPU-hours.", "These runs were for 3 cuts of its faces together."]}}